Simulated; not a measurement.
{"formula": "La2Rh4GeSi3", "space_group": "P-4m2", "property": "optical response and colour of a metal", "method": {"name": "r²SCAN", "program": "dft", "known_error": "In our tests on 21 metals, its reflectance near 633 nm missed the measured one by 4 percentage points in the median, but by 19 to 28 in copper, TiN and AuAl₂, and in an earlier test by 38 in VN."}, "notes": ["The spectrum is that of independent particles, without local fields or spin–orbit coupling. The free electrons' damping isn't calculated, but taken as 0.1 eV. The transitions between bands are smeared by 0.1 eV, and their lifetimes, which would smooth peaks and dips, are left out.", "A reflectance is a flat surface's at normal incidence, and the colour is that of its mirror reflection in daylight. They and ε are means over polarisations. The film is free-standing and has that mean ε, and the sunlight is AM1.5G. The sphere is far smaller than the wavelength, and a value for a range is a mean over photon energy. The dip is the lowest clear local minimum from 390 to 750 nm, and its place is only rough.", "r²SCAN misplaces the f levels of La, so the transitions from or to them are unreliable.", "The lowest plasmon is taken as the first energy at which ε₁ rises through zero with an ε₂ under 2, or under 5 if that zero is sharp. The strongest peak of energy loss can lie far higher. Over 8 eV ε₁ often grazes zero, so the plasmon can be many eV wide, and another zero could have counted. Its energy hasn't been tested against measurement."], "structure": {"cell": {"a": 4.232, "c": 9.93}, "sites": [["La", "2g", 0, 0.5, 0.2556], ["Rh", "1a", 0, 0, 0], ["Rh", "1b", 0.5, 0.5, 0], ["Rh", "2g", 0, 0.5, 0.6303], ["Ge", "1c", 0.5, 0.5, 0.5], ["Si", "1d", 0, 0, 0.5], ["Si", "2g", 0, 0.5, 0.8761]], "relaxed_in": "r²SCAN", "starting_structure": "a calculated one from the Alexandria database"}, "values": {"unscreened_plasma_energy_of_free_electrons_eV": 4.1, "least_unscreened_plasma_energy_over_polarisations_eV": 2.02, "polarisation_of_plasmon_and_onset": "across c", "lowest_plasmon_eV": 15.99, "interband_onset_eV": null, "reflectance_percent": {"450 nm": 44, "550 nm": 42, "633 nm": 53, "650 nm": 54}, "permittivity_at_633_nm": {"ε1": -3.3, "ε2": 13}, "dip_in_reflectance": {"wavelength_nm": 420, "reflectance_percent": 40}, "interband_ε2": {"0.5 eV": 49, "0.75 eV": 51, "1 eV": 49, "1.25 eV": 30, "1.5 eV": 16, "2 eV": 12, "3 eV": 11, "5 eV": 9.1}, "plasmonic_quality_−ε1/ε2_at_633_nm": 0.26, "colour_CIELAB": {"L*": 72, "a*": 7, "b*": 2, "C*": 7}, "sunlight_absorbed_by_an_opaque_piece_percent": 42, "daylight_through_a_10_nm_film_percent": 37, "width_of_hyperbolic_range_eV": 0.0, "absorption_of_a_small_sphere_in_water_um2_per_um3": {"400 to 700 nm": 20, "700 to 1350 nm": 6.0}, "mean_interband_ε2_from_800_to_2500_nm": 39}, "ground_state": {"method": "r²SCAN", "program": "dft", "energy_above_hull_meV_per_atom": 43, "magnetic_order": "none"}, "notes_on_the_results": {"notes": ["The free electrons' plasma energy is 4.10 eV (4.8 across c and 2.0 along c). The plasmon is given for light polarised across c, where the crystal conducts best. That polarisation's ε₁ first rises through zero at 2.24 eV, but with an ε₂ of 12 that is too damped to count as a plasmon. The lowest zero that is sharp, or has little loss, is the plasmon at 15.99 eV.", "Up to 8 eV, the mean ε₂ of the transitions between bands has local peaks of 51 at 0.8 eV and 9.1 at 5.0 eV. For light polarised across c, the ε₂ of the transitions between bands is already over 1 at 0.3 eV, the lowest energy that is looked at, so no onset is given. A clear window, in which it stays under 1 just above the plasmon, is looked for only where the plasmon lies under 5 eV.", "The absorption of a small sphere of it in water has no strong, clear peak between 0.5 and 5 eV, but rises to 44 μm² per μm³ by 5 eV. The sphere's plasmon needs ε₁ near −3.5 and a small ε₂.", "From 5.12 eV to 6.96 eV, ε₁ is negative for one polarisation and positive for another, and that is the widest of several such stretches. But to count as hyperbolic it has to be larger in size than ε₂ in both, and no such range is 0.05 eV wide. Within that stretch it comes nearest at 5.60 eV, where ε is 2.0 + 7.0i across c and −1.1 + 8.4i along c."]}, "run_times": {"this_property": ["r²SCAN single point with independent-particle optics (10 atoms, 300 k-points, 75-point k-mesh for the optics, 158 bands, k·p interpolation between the k-points): 81 s on 4 vCPUs (AMD EPYC)."]}}